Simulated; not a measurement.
{"formula": "V2WIr3", "space_group": "P4/mmm", "property": "plasma frequency and Fermi velocity", "method": {"name": "r²SCAN", "program": "The DFT code and BoltzTraP2 26.3.1", "known_error": "In our tests on 28 metals, its plasma frequencies missed the measured ones by 13% in the median and were mostly too high, most of all in the magnets Fe and FeSn, at 1.7 and 2.6 times the measured."}, "notes": ["BoltzTraP2 interpolated the bands from 588 irreducible k-points. The sums over the Fermi surface are at 300 K, without spin–orbit coupling. The plasma frequency is Drude's, unscreened. All electrons are taken to have one mean free path λ, which isn't calculated. Correlations that make electrons heavier are left out."], "structure": {"cell": {"a": 2.748, "c": 11.179}, "sites": [["V", "2g", 0, 0, 0.3376], ["W", "1a", 0, 0, 0], ["Ir", "1d", 0.5, 0.5, 0.5], ["Ir", "2h", 0.5, 0.5, 0.1741]], "relaxed_in": "r²SCAN", "starting_structure": "a calculated one from the Alexandria database"}, "values": {"plasma_frequency_eV": 6.69, "rms_fermi_velocity_1e5_m_per_s": 5.3, "resistivity_times_mean_free_path_1e-16_ohm_m2": 6.47, "lowest_plasma_frequency_eV": 5.74, "highest_plasma_frequency_eV": 7.11, "resistivity_times_mean_free_path_along_best_axis_1e-16_ohm_m2": 5.4, "resistivity_times_mean_free_path_along_worst_axis_1e-16_ohm_m2": 10.7}, "ground_state": {"method": "r²SCAN", "program": "dft", "energy_above_hull_meV_per_atom": 41, "magnetic_order": "none"}, "notes_on_the_results": {"notes": ["The plasma frequency is 7.11 eV in the ab plane and 5.74 along c, with a root mean square of 6.69. On their own k-mesh, these sums have 0.86 states per eV and atom at the Fermi level.", "The resistivity times λ is 5.40 × 10⁻¹⁶ Ω m² in the ab plane and 10.7 along c, with a harmonic mean of 6.47."]}, "run_times": {"this_property": ["r²SCAN single point with band energies, 4 runs (6 atoms, 512 k-points): from 14 s (bands at 98 k-points) to 16 s (bands at 320 k-points) on 4 vCPUs (AMD EPYC), summing to 60 s.", "r²SCAN single point with band energies (6 atoms, 512 k-points, bands at 588 k-points): 7 s on 16 vCPUs (AMD EPYC).", "BoltzTraP2, band interpolation and Boltzmann transport, 3 runs (6 atoms, 9 bands): from 16 s (98 irreducible k-points) to 27 s (588 irreducible k-points) on 4 vCPUs (AMD EPYC), summing to 62 s.", "Together these used 10 vCPU-minutes."]}}